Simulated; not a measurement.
{"material": "amorphous Y₁O₁.₂₉N₀.₁₄ on 4H-SiC", "family": "amorphous insulators on GaN and silicon carbide", "design": {"channel": "4H-SiC", "host": "Y", "guest": "Y", "share": 0.1, "nitrogen": 0.1}, "what": "band alignment of amorphous Y₁O₁.₂₉N₀.₁₄ on 4H-SiC(0001)", "method": "The line-up is the mean of 10 stacks in r²SCAN, and the insulator's edges are the median of 6 vibrating cells in dielectric-dependent PBE0. All were quenched with the learned potential PET-MAD. The channel's edges are HSE06's, with spin–orbit coupling. The code is our DFT code, but for the channel's lattice and spin–orbit shift and the permittivity, which are VASP's. The interfaces are abrupt, with no interlayer. A stack has a gap if r²SCAN gives it over 0.3 eV at its one k-point. The others are averaged in, and the barriers are unsound if they are the majority. The optical permittivity is from r²SCAN in VASP.", "check_against_measurements": {"summary": "Barriers for holes were compared with 18 photoemission values from three groups, mostly of simple oxides on GaN. A change of insulator within one group's values was 0.63 eV off, against 1.03 eV for predicting no change, but among the metal oxides alone it was hardly better than predicting no change. Barriers for electrons failed the same check (1.6 eV off, no better than no change), and oxynitrides, the interface's own dipole and the other properties are unchecked.", "properties": {"barrier for holes": {"bar": "missed, with an error in a change of 0.63 eV, where 0.5 was allowed and predicting no change gives 1.03", "least_change_taken_as_resolved": "0.65 eV"}}, "failed": {"barrier for electrons": "an error in a change of 1.63 eV, against a bar of 0.50 and 1.60 for predicting no change"}}, "known_limit": "Against 12 measured cases on GaN and SiC, ten of this method's conduction edges were within about 0.8 eV, as often high as low. MgO's was about 3 eV too low, and that of an oxide of Al and Ti 1.5 eV too high. So a change in the barrier for electrons between insulators was no better than predicting none.", "caveats": ["By our own rule, a cell is partly crystallised if its cations' strongest Bragg peak is over half a perfect crystal's. Glassy ones have 0.15 to 0.4 of it, and some lie between.", "The hybrid's gaps of these glasses can miss those of real films by about 2 eV either way. Silica's is 9.9 eV against a measured 8.9 (Afanas'ev and Stesmans, 2000), and MgO's barriers on GaN are 2.3 eV for holes and 0.1 for electrons, against a measured 1.2 and 2.8 (Supardan and colleagues, 2019)."], "percent_of_stacks_with_a_gap": 100.0, "channel_gap_ev": 3.137, "values": {"electron_barrier_ev": -0.22, "hole_barrier_ev": 1.389, "insulator_gap_ev": 4.306, "density_g_cm3": 4.941, "optical_permittivity": 4.064}, "standard_errors_of_sampling": {"electron_barrier_ev": 0.179, "hole_barrier_ev": 0.169, "insulator_gap_ev": 0.072, "density_g_cm3": 0.024, "optical_permittivity": 0.025}, "partly_crystallised_but_counted_with_the_rest": {"stacks": "2 of 10", "cells_of_the_glass": "0 of 6"}, "definitions": "The barrier for holes is the channel's valence edge less the insulator's, and that for electrons is the insulator's conduction edge less the channel's. By our own rule, the glass's valence edge passes over one filled level for every 20 anions, which in oxides usually puts it 0.2 to 0.7 eV under the highest, and with nitrogen can put it further. Its conduction edge passes over up to as many empty levels that are spread over fewer than ten atoms.", "run_times": ["r²SCAN and HSE06 on the channel's crystal in our DFT code (8 atoms): 8 s on 16 vCPUs (Intel Xeon).", "melt, quench and vibrations of the glass with PET-MAD, 6 runs (102 atoms): 1,821 to 2,378 s each on 4 vCPUs (AMD EPYC).", "r²SCAN relaxation of the glass in our DFT code, 6 runs (102 atoms): 200 to 579 s each on 16 vCPUs (AMD EPYC, Intel Xeon).", "levels of the glass in our DFT code, once with HSE06 and twice with dielectric-dependent PBE0, 6 runs (102 atoms): 327 to 630 s each on 16 vCPUs (AMD EPYC, Intel Xeon).", "melt and quench of the insulator on the channel with PET-MAD, 10 runs (272 atoms): 555 to 1,531 s each on 16 vCPUs (AMD EPYC, Intel Xeon).", "r²SCAN relaxation of the stack in our DFT code, 10 runs (368 atoms): 275 to 807 s each on 16 vCPUs (AMD EPYC, Intel Xeon)."]}